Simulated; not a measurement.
{"formula": "MgSeO3·6H2O", "space_group": "R3", "property": "spin–orbit splittings at the band edges", "method": {"name": "r²SCAN with spin–orbit coupling", "program": "dft", "known_error": "In our tests on 11 semiconductors with no atom heavier than tellurium, r²SCAN's split-off energies were typically 5% under the measured ones (in Carrier and Wei, arXiv:cond-mat/0403409), while its gaps are usually too narrow, and its spin splittings have had only one test against measurement (Sakano et al., arXiv:1205.3005)."}, "notes": ["The bands, and so the gap, were made self-consistent with spin–orbit coupling, with no atom moved.", "Coordinates of k are in the reciprocal axes of the conventional cell.", "The remaining notes are on the crystal's structure and ground state.", "In a crystal of molecules, the gap in r²SCAN+rVV10 was typically 35 to 45% narrower than by G₀W₀ in our tests."], "caution": "The crystal's structure or ground state is in some doubt; see the notes after the results.", "values": {"r²SCAN_gap_without_the_coupling_eV": 5.58, "r²SCAN_gap_with_the_coupling_eV": 5.56, "valence_top_at": "near k = (0.19, −0.03, 0.56)", "conduction_bottom_at": "near k = (0, 0.99, 0.15)", "valence_spin_splitting_meV": 1, "conduction_spin_splitting_meV": 110}, "structure": {"cell": {"a": 8.878, "c": 8.691}, "sites": [["Mg", "3a", 0, 0, -0.0031], ["H", "9b", 0.0204, 0.4148, 0.7899], ["H", "9b", 0.0214, 0.1794, 0.2558], ["H", "9b", 0.0318, 0.5543, 0.5031], ["H", "9b", 0.1284, 0.7619, 0.4991], ["Se", "3a", 0, 0, 0.5311], ["O", "9b", 0.0059, 0.8093, 0.8686], ["O", "9b", 0.0536, 0.1912, 0.4408], ["O", "9b", 0.1472, 0.4776, 0.8111]], "relaxed_in": "r²SCAN+rVV10", "starting_structure": "a calculated one from the Materials Project"}, "ground_state": {"method": "r²SCAN+rVV10", "program": "dft", "energy_above_hull_meV_per_atom": 0, "magnetic_order": "none"}, "notes_on_the_results": {"notes": ["Without the coupling, neither edge is a threefold level that lies clear of the other bands, so no split-off energy is given.", "Spins at the valence edge: the band's two branches lie within 1 meV of each other. The edge is a valley away from the k-points at which time reversal makes them meet, so it has no linear coefficient.", "Spins at the conduction edge: the band's two branches lie 112 meV apart, with their spins along [0 0 1]. The edge is a valley away from the k-points at which time reversal makes them meet, so it has no linear coefficient. Of such points the band comes nearest to the edge at the zone-boundary point k = (0.5, 0.5, 0), 20 meV higher, near which its branches part by 2αk, with α of 0.14 eV Å roughly along [1 −1 0], 0.07 roughly along [1 1 0], and next to nothing at right angles to both.", "The remaining notes are on the crystal's structure and ground state.", "Learned potentials relaxed some other structures of this formula and put them higher, and DFT didn't calculate them, so one may still be lower."]}, "run_times": {"this_property": ["r²SCAN single point (23 atoms, 54 k-points): 9 s on 4 vCPUs (AMD EPYC).", "r²SCAN single point (23 atoms, 250 k-points): 9 s on 16 vCPUs (AMD EPYC).", "r²SCAN single point with band energies, 2 runs (23 atoms, 54 k-points): 9 s (bands at 72 k-points) and 12 s (bands at 88 k-points) on 16 vCPUs (AMD EPYC).", "r²SCAN single point with band energies (23 atoms, 54 k-points, bands at 15 k-points): 11 s on 4 vCPUs (AMD EPYC).", "r²SCAN+SOC single point with band energies (23 atoms, 54 k-points, with a search for the band edges over many further k-points): 25 s on 16 vCPUs (AMD EPYC).", "Together these used 16 vCPU-minutes."]}}